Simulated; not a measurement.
{"formula": "NbNiSi", "space_group": "Pnma", "property": "phonon spectrum", "method": {"name": "harmonic phonons by finite displacements in r²SCAN", "program": "The DFT code for the forces and phonopy 4.13 for the interpolation, with our own scripts for the force constants and sums", "known_error": "In our tests on crystals that r²SCAN makes metals without moments, the entropy at 298 K was typically 2% from the measured one and at worst 13% too low (13 crystals), the highest optical frequency at Γ, without any longitudinal shift, typically 4% and at worst 14% (14), and the zone's boundary wasn't tested."}, "notes": ["The force constants are from frozen waves at 9 distinct wavevectors, on a superlattice that is at least 14 Å across.", "The electrons are smeared by 0.15 eV, which weakens any anomaly that comes from the Fermi surface.", "The sums over the modes are given whether or not the crystal survives to each temperature, and leave out anharmonicity, thermal expansion and the electrons' part.", "The k-points can move a metal's low modes far: in our tests a denser mesh raised one by half in one metal, and made a large imaginary one real in another.", "An instability that the Fermi surface causes between the calculated wavevectors could be missed, as could a weak one to a uniform strain.", "The Debye temperature is that of a Debye spectrum with the same mean frequency, and can lie far from the usual one, which rests on the sound waves.", "The dispersion's lines are in the reciprocal axes of the conventional cell, and run from Γ up to the wave that doubles the primitive cell. A point with * is interpolated, which is least sure for the lowest branches, and can make a real mode imaginary.", "Wavevectors q are in the reciprocal axes of the conventional cell."], "values": {"has_imaginary_modes": false, "highest_frequency_cm-1": 427, "optical_frequencies_at_gamma_cm-1": [115, 142, 153, 155, 159, 163, 164, 171, 177, 182, 196, 203, 206, 213, 214, 216, 221, 223, 235, 245, 246, 354, 362, 369, 372, 390, 396, 398, 405, 409, 414, 414, 424], "frequencies_at_zone_boundary_cm-1": {"q = (0, 0, 1/2)": [82, 82, 98, 98, 144, 144, 152, 152, 166, 166, 174, 174, 191, 191, 195, 195, 199, 199, 218, 218, 228, 228, 248, 248, 358, 358, 370, 370, 392, 392, 404, 404, 412, 412, 419, 419], "q = (1/2, 0, 0)": [86, 86, 101, 101, 157, 157, 160, 160, 166, 166, 172, 172, 185, 185, 188, 188, 201, 201, 218, 218, 231, 231, 249, 249, 356, 356, 367, 367, 393, 393, 400, 400, 411, 411, 419, 419], "q = (1/2, 0, 1/2)": [119, 119, 126, 126, 126, 126, 137, 137, 156, 156, 190, 190, 196, 196, 202, 202, 203, 203, 207, 207, 229, 229, 234, 234, 360, 360, 362, 362, 393, 393, 404, 404, 413, 413, 417, 417], "q = (1/2, 1/2, 1/2)": [119, 119, 119, 119, 155, 155, 155, 155, 176, 176, 176, 176, 197, 197, 197, 197, 218, 218, 218, 218, 219, 219, 219, 219, 366, 366, 366, 366, 397, 397, 397, 397, 424, 424, 424, 424], "q = (1/2, 1/2, 0)": [120, 120, 120, 120, 147, 147, 147, 147, 186, 186, 186, 186, 189, 189, 189, 189, 214, 214, 214, 214, 225, 225, 225, 225, 367, 367, 367, 367, 396, 396, 396, 396, 425, 425, 425, 425], "q = (0, 1/2, 0)": [123, 123, 142, 142, 153, 153, 164, 164, 172, 172, 173, 173, 182, 182, 198, 198, 205, 205, 217, 217, 218, 218, 235, 235, 364, 364, 371, 371, 382, 382, 404, 404, 422, 422, 427, 427], "q = (0, 1/2, 1/2)": [130, 130, 132, 132, 153, 153, 164, 164, 170, 170, 175, 175, 185, 185, 200, 200, 207, 207, 214, 214, 220, 220, 228, 228, 368, 368, 372, 372, 380, 380, 405, 405, 424, 424, 426, 426]}, "dispersion_cm-1": {"(ζ, 0, 0)": {"ζ = 0": [0, 0, 0, 115, 142, 153, 155, 159, 163, 164, 171, 177, 182, 196, 203, 206, 213, 214, 216, 221, 223, 235, 245, 246, 354, 362, 369, 372, 390, 396, 398, 405, 409, 413, 414, 424], "ζ = 1/4*": [46, 50, 92, 109, 142, 152, 155, 157, 159, 162, 176, 178, 183, 191, 202, 203, 208, 212, 212, 216, 225, 239, 243, 248, 355, 360, 366, 370, 391, 395, 398, 403, 410, 413, 416, 422], "ζ = 1/2": [86, 86, 101, 101, 157, 157, 160, 160, 166, 166, 172, 172, 185, 185, 188, 188, 201, 201, 218, 218, 231, 231, 249, 249, 356, 356, 367, 367, 393, 393, 400, 400, 411, 411, 419, 419]}, "(0, ζ, 0)": {"ζ = 0": [0, 0, 0, 115, 142, 153, 155, 159, 163, 164, 171, 177, 182, 196, 203, 206, 213, 214, 216, 221, 223, 235, 245, 246, 354, 362, 369, 372, 390, 396, 398, 405, 409, 413, 414, 424], "ζ = 1/4*": [82, 93, 110, 136, 137, 148, 156, 168, 171, 172, 175, 176, 183, 187, 201, 202, 204, 214, 216, 217, 218, 225, 236, 240, 359, 363, 363, 376, 384, 392, 398, 404, 416, 421, 423, 424], "ζ = 1/2": [123, 123, 142, 142, 153, 153, 164, 164, 172, 172, 173, 173, 182, 182, 198, 198, 205, 205, 217, 217, 218, 218, 235, 235, 364, 364, 371, 371, 382, 382, 404, 404, 422, 422, 427, 427]}, "(0, 0, ζ)": {"ζ = 0": [0, 0, 0, 115, 142, 153, 155, 159, 163, 164, 171, 177, 182, 196, 203, 206, 213, 214, 216, 221, 223, 235, 245, 246, 354, 362, 369, 372, 390, 396, 398, 405, 409, 413, 414, 424], "ζ = 1/4*": [43, 52, 80, 112, 134, 143, 144, 162, 167, 170, 175, 180, 184, 196, 197, 201, 205, 209, 215, 222, 227, 227, 245, 249, 355, 360, 368, 372, 390, 395, 399, 406, 411, 414, 415, 422], "ζ = 1/2": [82, 82, 98, 98, 144, 144, 152, 152, 166, 166, 174, 174, 191, 191, 195, 195, 199, 199, 218, 218, 228, 228, 248, 248, 358, 358, 370, 370, 392, 392, 404, 404, 412, 412, 419, 419]}}, "density_of_states": {"bin_width_cm-1": 25, "percent_of_modes": [0, 0, 1, 2, 6, 8, 11, 14, 17, 7, 0, 0, 0, 0, 11, 8, 13, 2]}, "mean_frequency_cm-1": 250, "mean_frequency_by_element_cm-1": {"Nb": 188, "Ni": 204, "Si": 358}, "debye_temperature_of_the_mean_frequency_K": 480, "widest_gap_cm-1": 104, "branch_groups": [{"branches": 24, "range_cm-1": [0, 250], "kinetic_energy_percent": {"Nb": 47, "Ni": 45}}, {"branches": 12, "range_cm-1": [354, 427], "kinetic_energy_percent": {"Si": 85}}], "zero_point_energy_meV_per_atom": 46.5, "vibrational_free_energy_meV_per_atom": {"50 K": 46, "100 K": 45, "200 K": 33, "298 K": 12, "600 K": -92, "1000 K": -288}, "vibrational_entropy_J_per_K_mol_atoms": {"50 K": 1.1, "100 K": 5.7, "200 K": 16.2, "298 K": 24.4, "600 K": 40.6, "1000 K": 53.0}, "isochoric_heat_capacity_J_per_K_mol_atoms": {"50 K": 3.2, "100 K": 10.8, "200 K": 18.9, "298 K": 21.8, "600 K": 24.1, "1000 K": 24.6}, "isochoric_specific_heat_at_298_K_J_per_g_K": 0.364, "mean_on_site_force_constant_N_per_m": {"Nb": 215, "Ni": 162, "Si": 225}, "rms_displacement_along_one_axis_at_298_K_Å": {"Nb": 0.058, "Ni": 0.068, "Si": 0.064}, "rms_displacement_along_one_axis_at_0_K_Å": {"Nb": 0.033, "Ni": 0.04, "Si": 0.044}, "rms_displacement_by_axis_at_298_K_Å": {"Nb": {"a": 0.055, "b": 0.06, "c": 0.057}, "Ni": {"a": 0.071, "b": 0.067, "c": 0.064}, "Si": {"a": 0.064, "b": 0.059, "c": 0.068}}}, "structure": {"cell": {"a": 6.215, "b": 3.668, "c": 7.05}, "sites": [["Nb", "4c", 0.0188, 0.25, 0.176], ["Ni", "4c", 0.152, 0.25, 0.567], ["Si", "4c", 0.2809, 0.25, 0.8831]], "relaxed_in": "r²SCAN", "starting_structure": "a calculated one from the Materials Project"}, "ground_state": {"method": "r²SCAN", "program": "dft", "energy_above_hull_meV_per_atom": 0, "magnetic_order": "none"}, "notes_on_the_results": {"notes": ["The zone's boundary is listed only where a wave doubles the cell. The softest mode there has 47% of its kinetic energy on Nb, 39% on Ni and 15% on Si, and moves the atoms mostly along a. Ni moves furthest."]}, "run_times": {"this_property": ["r²SCAN single point, 69 runs: from 16 s (12 atoms, 720 k-points) to 7.4 min (48 atoms, 180 k-points) on 16 vCPUs, summing to 3.4 h.", "phonopy, phonon spectrum and thermal properties from given force constants (12 atoms): 2 s on 4 vCPUs (Intel Xeon).", "phonopy, phonon density of states from given force constants (12 atoms): 2 s on 4 vCPUs (Intel Xeon).", "phonopy, phonon dispersion from given force constants (12 atoms): 1 s on 4 vCPUs (Intel Xeon).", "Together these used 54 vCPU-hours."]}}